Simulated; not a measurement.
{"formula": "LaS", "space_group": "Fm-3m", "property": "the elastic constants, and the bulk, shear and Young's moduli", "method": {"name": "small strains, starting from the crystal as relaxed in PBE", "program": "our DFT code", "run_in": "PBE", "as_run": ["Our DFT code strained the relaxed crystal, in PBE."], "in_general": "The cell is strained slightly along each independent direction, its atoms are relaxed, and the elastic constants are read from the stresses, in the ground state's own method and magnetic order. The moduli are Hill's means for a dense polycrystal at 0 K. They say how a perfect crystal gives at first, and nothing of when it yields or breaks. Our DFT code, VASP or ABINIT gives the forces and stresses, and our own scripts fit the constants to them. Outside our DFT code they also relax the atoms, and they correct VASP's stress for its cutoff."}, "notes": ["Our DFT code strained the relaxed crystal, in PBE."], "caution": "Some of these results are doubtful; see the notes after them.", "structure": {"cell": {"a": 5.882}, "sites": [["La", "4a", 0, 0, 0], ["S", "4b", 0.5, 0.5, 0.5]], "relaxed_in": "PBE", "starting_structure": "a measured one from the Crystallography Open Database"}, "values": {"bulk_modulus_in_GPa": 81, "shear_modulus_in_GPa": 40, "Young's_modulus_in_GPa": 102}, "notes_on_the_results": {"notes": ["Elastic constants in GPa (atoms relaxed under strains of about 2%): C₁₁ = 192, C₁₂ = 25.3, C₄₄ = 22.9.", "A polycrystal, by Hill's mean: bulk modulus 80.7 GPa, shear modulus 39.6 GPa, Young's modulus 102 GPa, Poisson's ratio 0.29. The crystal is so anisotropic that the mean is only a rough guide, since Reuss's and Voigt's bounds put the shear modulus between 32.3 and 47.0 GPa."]}, "run_times": {"this_calculation": ["Our DFT code, PBE relaxation in a fixed cell for the elastic constants, 2 runs (2 atoms, 20×20×20 k-mesh, 1 step): 6 to 16 s each on 16 vCPUs (Intel Xeon)."]}}